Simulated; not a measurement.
{"formula": "Na3LaCe2S6", "space_group": "C2/m", "property": "band gap", "method": {"name": "HSE06, without phonons or spin–orbit coupling", "program": "dft", "known_error": "We have no test on such magnets, and in our tests on 44 magnetic insulators of 3d metals HSE06 missed the measured gap by 0.7 eV on average."}, "notes": ["The least direct gap is taken within one spin.", "Coordinates of k are in the reciprocal axes of the conventional cell.", "The remaining notes are on the crystal's structure and ground state.", "r²SCAN leaves the 4f electron of trivalent Ce at the Fermi level, which can make an insulator a metal. A partly filled 4f shell has several states in r²SCAN, and a calculation can end in one that is up to 0.1 eV per atom above the lowest.", "r²SCAN+rVV10 can choose the wrong magnetic order, or give one to a crystal that really has none."], "caution": "The crystal's structure or ground state is in some doubt; see the notes after the results.", "structure": {"cell": {"a": 7.224, "b": 12.513, "c": 6.979, "beta": 110.18}, "sites": [["Na", "2a", 0, 0, 0], ["Na", "4g", 0, 0.3327, 0], ["La", "2d", 0, 0.5, 0.5], ["Ce", "4h", 0, 0.1666, 0.5], ["S", "4i", 0.2432, 0, 0.7384], ["S", "8j", 0.2474, 0.3319, 0.7376]], "relaxed_in": "r²SCAN+rVV10", "starting_structure": "a calculated one from the Alexandria database"}, "values": {"band_gap_eV": 2.85, "gap_type": "indirect, but nearly direct", "valence_top_at": "zone-boundary point k = (0, 0, 0.5)", "conduction_bottom_at": "zone-boundary point k = (0, 1, 0)", "least_direct_gap_eV": 2.88, "least_direct_gap_at": "zone-boundary point k = (0, 1, 0)"}, "ground_state": {"method": "r²SCAN+rVV10", "program": "dft", "energy_above_hull_meV_per_atom": 0, "band_gap_eV": 0.74, "magnetic_order": "ferromagnetic", "kind_of_order_is_decided_in_this_method": false}, "notes_on_the_results": {"notes": ["Both edges belong to the majority spin.", "The remaining notes are on the crystal's structure and ground state.", "The magnetic order is undecided, since the lowest states are too close to rank with confidence.", "The gap depends on the order: in r²SCAN+rVV10 and on the same k-points, another state, with opposed spins and no net moment, has a gap that is 0.12 eV wider."]}, "run_times": {"this_property": ["HSE06 single point with band energies (12 atoms, 3×3×3 k-mesh, bands at 6 k-points, spin-polarised): 5.0 min on 16 vCPUs (Intel Xeon)."]}}